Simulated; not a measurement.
{"formula": "Rb3SrCe2S6", "space_group": "C2/m", "property": "altermagnetism and spin splitting", "method": {"name": "r²SCAN+rVV10", "program": "dft", "known_error": "Its classing of a given order agreed with a second analysis for all 137 antiferromagnets in our tests, so it is as sure as the calculated order and structure."}, "notes": ["The remaining notes are on the crystal's structure and ground state.", "r²SCAN leaves the 4f electron of trivalent Ce at the Fermi level, which can make an insulator a metal. A partly filled 4f shell has several states in r²SCAN, and a calculation can end in one that is up to 0.1 eV per atom above the lowest.", "r²SCAN+rVV10 can give a metal moments that are too large, or that the real one lacks, and can choose the wrong order."], "caution": "The crystal's structure or ground state is in some doubt; see the notes after the results.", "values": {"is_altermagnet": false, "largest_spin_moment_within_a_sphere_μB": 0.56}, "structure": {"cell": {"a": 7.324, "b": 12.677, "c": 7.965, "beta": 107.86}, "sites": [["Rb", "2a", 0, 0, 0], ["Rb", "4g", 0, 0.3388, 0], ["Sr", "2d", 0, 0.5, 0.5], ["Ce", "4h", 0, 0.1673, 0.5], ["S", "4i", 0.2135, 0, 0.6969], ["S", "8j", 0.2426, 0.3235, 0.6989]], "relaxed_in": "r²SCAN+rVV10", "starting_structure": "a calculated one from the Alexandria database"}, "ground_state": {"method": "r²SCAN+rVV10", "program": "dft", "energy_above_hull_meV_per_atom": 0, "magnetic_order": "antiferromagnetic", "kind_of_order_is_decided_in_this_method": false}, "notes_on_the_results": {"notes": ["In the calculated order, spins are opposed in half of the Ce–Ce pairs at 4.22 Å and in none at 4.24 Å. The real crystal's pattern can be another.", "It isn't an altermagnet, since a translation takes one spin's atoms to the other's, which makes the two spins' bands the same at every k-point. None of the orders that were searched is one.", "The remaining notes are on the crystal's structure and ground state.", "The magnetic order is undecided, since the states that were compared may fill their orbitals differently.", "The ground state's Fermi level lies less than 0.1 eV above a gap of about 1.3 eV, with 2 electrons between them for every 24 atoms, and less than 0.1 eV below a gap of about 0.6 eV, with 2 holes between them for every 24 atoms."]}}